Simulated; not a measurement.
{"formula": "NaAgNpS3", "space_group": "P2_1/m", "property": "a calculation that gave no result", "of": {"calculation": "an absorption spectrum", "settings": {"gap": "HSE06", "wavelength": 589, "thickness": 500}}, "method": {"name": "an absorption spectrum, for the crystal as relaxed in r²SCAN", "program": "dft"}, "notes": ["The remaining notes are on the crystal's structure and ground state.", "A partly filled 5f shell has several states in r²SCAN, and a calculation can end in one that is up to 0.1 eV per atom above the lowest, with another gap and another ranking of the magnetic orders.", "The ground state's moments on neptunium are the spins alone, without the orbital moments that spin–orbit coupling brings. The real moments on neptunium, and their order, may be quite different, or they may vanish.", "With moments on an open 5f shell, the gap in r²SCAN was typically one to two thirds of HSE06's in our tests, both without spin–orbit coupling, which may narrow them.", "r²SCAN can choose the wrong magnetic order, or give one to a crystal that really has none."], "structure": {"cell": {"a": 7.177, "b": 4.075, "c": 10.018, "beta": 102.12}, "sites": [["Na", "2e", 0.1341, 0.25, 0.1688], ["Ag", "2e", 0.8576, 0.25, 0.4394], ["Np", "2e", 0.3675, 0.25, 0.8224], ["S", "2e", 0.0117, 0.25, 0.6911], ["S", "2e", 0.5171, 0.25, 0.3141], ["S", "2e", 0.7187, 0.25, 0.0073]], "relaxed_in": "r²SCAN", "starting_structure": "a calculated one from the Alexandria database"}, "ground_state": {"method": "r²SCAN", "program": "dft", "energy_above_hull_meV_per_atom": 20, "magnetic_order": "antiferromagnetic"}, "notes_on_the_results": {"notes": ["The electrons settled in another state when the spectrum was calculated."]}, "run_times": {"this_calculation": ["r²SCAN single point with independent-particle optics (24 atoms, 72 k-points, 153 empty bands, k·p interpolation between the k-points, spin-polarised): 35 min on 32 vCPUs (Intel Xeon)."]}}